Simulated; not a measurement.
{"formula": "Gd2Mo2O7", "space_group": "I4_1/a", "property": "relaxed structure and formation energy", "method": {"name": "r²SCAN+U (U = 2.7 eV on Mo)", "program": "our DFT code", "known_error": "On oxides and halides with a U in our tests, it missed measured formation enthalpies by 0.03 eV per atom and volumes by 1% on average. Its competing phases and elements may have used one too. Put on one zero, their energies agreed within 0.13 meV per atom in nine of ten, but about one magnetic run in fifty ended in another state."}, "notes": ["A learned potential took the relaxation's first steps, and DFT finished it. No distortion of lower symmetry was looked for, except any that an order of spins or orbitals brings, so the crystal may be unstable against one.", "The hull is built from a list of measured and predicted phases of these elements, in the same method. Most of those were relaxed by a learned potential and then loosely by DFT, which in a few left the potential's cell as it was.", "The energies of the metals with a U, and of O₂, F₂ and Cl₂, each have a shift that is fitted to measured formation enthalpies.", "A label such as O1 counts that element's sites, in the structure's order.", "The formation energy is relative to ferromagnetic hcp Gd, Mo's fitted energy and O₂'s fitted energy.", "In r²SCAN+U, our DFT code puts Mo₂O₃, of which our lists have no measured sample, 0.2 eV per Mo below a mixture of Mo and MoO₂, with the metal at its fitted energy. VASP, whose U acts on other orbitals, puts it 0.1 eV above. So the energy of a reaction in which trivalent Mo changes its valence is unsure by a few tenths of an eV per Mo, which can bear on the energy above the hull. The U also works against Mo–Mo bonds, and removes the pairs of MoO₂'s measured structure.", "The gap in r²SCAN+U may be too narrow, but a U on Mo or W can also open a gap in a crystal that is really a metal.", "r²SCAN+U can choose the wrong magnetic order, or give one to a crystal that really has none.", "With a U, an order of the d orbitals can distort a crystal far more than it really does."], "caution": "Some of these results are doubtful; see the notes after them.", "values": {"formation_energy_eV_per_atom": -2.912, "energy_above_hull_meV_per_atom": 0, "band_gap_eV": 0.81, "gap_is_direct": false, "least_direct_gap_eV": 1.22, "density_g_per_cm3": 7.35, "volume_Å3_per_atom": 12.71, "magnetic_order": "ferromagnetic", "kind_of_order_is_decided_in_this_method": true, "net_moment_μB_per_formula_unit": 18.0, "dimensions_of_bonding": 3, "is_polar": false, "nearest_neighbours_Å": {"Mo–O": 2.01, "Gd–O": 2.25}, "neighbours": {"Gd": "8 O at 2.25 to 2.56 Å", "Mo": "6 O (2 at 2.01, 2 at 2.04 and 2 at 2.08 Å) [MoO₆ octahedron, angles 80 to 100°]", "O1": "4 Gd at 2.25 Å", "O2": "2 Mo at 2.04 Å (129° apart) and 2 Gd at 2.51 Å", "O3": "2 Mo at 2.01 and 2.08 Å (128° apart) and 2 Gd at 2.45 and 2.56 Å"}, "shortest_distances_of_other_pairs_Å": {"Gd–Gd": 3.67, "Gd–Mo": 3.67, "Mo–Mo": 3.67}, "lowest_mixture_of_other_formulas": [{"formula": "GdMoO3", "space_group": "Pnma", "share_of_atoms": 0.455, "formation_energy_eV_per_atom": -2.917, "structure_is_by_analogy": true}, {"formula": "Gd2MoO6", "space_group": "C2/c", "share_of_atoms": 0.409, "formation_energy_eV_per_atom": -3.12, "structure_is_from": "the Materials Project"}, {"formula": "MoO2", "space_group": "P4_2/mnm", "share_of_atoms": 0.136, "formation_energy_eV_per_atom": -2.052, "structure_is_from": "the Materials Project"}], "energy_above_that_mixture_meV_per_atom": -30}, "measured": ["The measured Curie temperature of its Mo atoms is about 75 K, by Mössbauer spectroscopy and magnetic susceptibility, on a polycrystal (Hodges et al., arXiv:cond-mat/0307677, 2003).", "The measured hyperfine field of its Gd atoms is about 19.8 T, at 0.027 K, by Mössbauer spectroscopy, on a polycrystal (Hodges et al., arXiv:cond-mat/0307677, 2003).", "Measured on Gd2Mo2O7 (cubic pyrochlore, Fd-3m): saturation moment per atom 1.436 μB (powder, 2.5 K, magnetisation)."], "structure": {"origin_choice": 2, "cell": {"a": 7.346, "c": 10.361}, "sites": [["Gd", "8c", 0, 0, 0], ["Mo", "8d", 0, 0, 0.5], ["O", "4a", 0, 0.25, 0.125], ["O", "8e", 0, 0.25, 0.4153], ["O", "16f", 0.2086, 0.0366, 0.6328]], "relaxed_in": "r²SCAN+U (U = 2.7 eV on Mo)", "before_relaxation": {"source": "a calculated one from the Materials Project", "space_group": "Fd-3m", "origin_choice": 2, "cell": {"a": 10.351}, "sites": [["Gd", "16c", 0, 0, 0], ["Mo", "16d", 0.5, 0.5, 0.5], ["O", "8a", 0.125, 0.125, 0.125], ["O", "48f", 0.4154, 0.125, 0.125]]}}, "notes_on_the_results": {"notes": ["The crystal's relaxation began in space group Fd-3m with 22 atoms in the primitive cell, and didn't keep that symmetry.", "Through its 8 O, Gd shares edges with 6 Gd and 6 Mo. Through its 6 O, Mo shares edges with 6 Gd, and corners with 6 Mo (Mo–O–Mo 128 to 129°).", "No other structure of this formula was found to lie lower.", "Occupations of the d shells' natural orbitals, out of 1 for each spin, with U = 2.7 eV on Mo: Mo, majority 0.97, 0.96, 0.38, 0.36, 0.30 and minority 0.33, 0.31, 0.19, 0.14, 0.12.", "The electrons with a U may settle in several states, and this is the lowest that a search found in this cell. The orbitals with a U have less symmetry than the starting structure, and the atoms were free to follow.", "The band gap is indirect, from a point near k = (0.66, 0.27, 0) to Γ. Both edges of the gap belong to the majority spin. The least direct gap within one spin lies at a point near k = (0.24, 0.64, 0). Here k is in the reciprocal axes of the conventional cell."]}, "run_times": {"relaxation_and_ground_state": ["Our DFT code, r²SCAN+U single point (22 atoms, 4×4×4 k-mesh, spin-polarised): 35 s on 4 vCPUs (AMD EPYC).", "Our DFT code, r²SCAN+U search for the lowest filling of the orbitals, 3 runs (22 atoms, 2×2×2 k-mesh, spin-polarised, light settings): 20 s to 5.3 min each on 4 vCPUs (AMD EPYC), summing to 8.0 min.", "Our DFT code, r²SCAN+U single point, 9 runs (22 atoms, spin-polarised): from 11 s (4×4×4 k-mesh, light settings) to 26 s (4×4×4 k-mesh) on 4 vCPUs (AMD EPYC), summing to 2.5 min.", "Our DFT code, r²SCAN+U single point, 13 runs (spin-polarised): from 14 s (22 atoms, 4×4×4 k-mesh, light settings) to 39 s (44 atoms, 32 k-points, light settings) on 16 vCPUs (AMD EPYC), summing to 4.1 min.", "Our DFT code, r²SCAN+U relaxation, 5 runs (22 atoms, spin-polarised): from 16 s (4×4×4 k-mesh, 3 steps) to 36 s (5×5×5 k-mesh, 5 steps) on 16 vCPUs (AMD EPYC), summing to 1.9 min.", "Our DFT code, r²SCAN+U single point with band energies, 2 runs (22 atoms, 5×5×5 k-mesh, spin-polarised): 17 s (bands at 29 k-points) and 29 s (bands at 82 k-points) on 16 vCPUs (AMD EPYC).", "Together these used 2.5 vCPU-hours."]}}